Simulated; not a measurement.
{"formula": "LiAl(PO4)(OH)", "space_group": "P-1", "property": "relaxed structure and ground state", "method": {"name": "r²SCAN+rVV10", "program": "dft", "in_general": "The crystal is relaxed with density functional theory in a plane-wave PAW code, using r²SCAN+rVV10, with spin. That is r²SCAN, a meta-GGA functional, with the nonlocal rVV10 term for dispersion forces. DFT starts from a learned potential's guess (PET-MAD or PET-OMat) where that lies near the starting structure, and from the starting structure too where the guess goes far. A few collinear magnetic orders are tried wherever a moment survives, and the relaxation keeps the starting symmetry unless such an order lowers it. All this is at 0 K, for perfectly ordered crystals, without zero-point energy, spin–orbit coupling or a Hubbard U."}, "structure": {"cell": {"a": 5.015, "b": 5.178, "c": 7.008, "alpha": 106.55, "beta": 109.36, "gamma": 97.93}, "sites": [["Li", "2i", 0.251, 0.6097, 0.1844], ["Al", "1a", 0, 0, 0], ["Al", "1b", 0, 0, 0.5], ["H", "2i", 0.343, 0.0719, 0.3484], ["P", "2i", 0.3253, 0.6401, 0.7676], ["O", "2i", 0.1187, 0.6709, 0.8897], ["O", "2i", 0.1403, 0.9604, 0.275], ["O", "2i", 0.2605, 0.7878, 0.603], ["O", "2i", 0.3058, 0.3305, 0.662], ["O", "2i", 0.3564, 0.2377, 0.0699]], "relaxed_in": "r²SCAN+rVV10", "starting_structure": "a measured one from the Crystallography Open Database", "before_relaxation": {"space_group": "P-1", "cell": {"a": 5.032, "b": 5.188, "c": 7.019, "alpha": 106.62, "beta": 109.27, "gamma": 97.9}, "sites": [["Li", "2i", 0.2506, 0.6102, 0.1899], ["Al", "1a", 0, 0, 0], ["Al", "1b", 0, 0, 0.5], ["H", "2i", 0.312, 0.054, 0.348], ["P", "2i", 0.3261, 0.6418, 0.7665], ["O", "2i", 0.1221, 0.6753, 0.8897], ["O", "2i", 0.1361, 0.9581, 0.2735], ["O", "2i", 0.2627, 0.7903, 0.6035], ["O", "2i", 0.3018, 0.3326, 0.6592], ["O", "2i", 0.3562, 0.24, 0.0743]]}}, "values": {"volume_Å3_per_atom": 8.84, "density_g_per_cm3": 3.05, "formation_energy_eV_per_atom": -2.6, "cohesive_energy_eV_per_atom": 5.43, "band_gap_eV": 6.74, "least_direct_gap_eV": 6.78, "magnetic_order": "none"}, "measured": ["Measured at an unlisted temperature: a = 5.032 Å, b = 5.188 Å, c = 7.019 Å, α = 106.62°, β = 109.27° and γ = 97.90° (Groat et al., American Mineralogist 75, 992, 1990; COD 9001290). The relaxed volume is 0.7% smaller. In the measured cell, the relaxed fractional coordinates put every atom but H within 0.04 Å of its measured place, and every H within 0.17 Å. A measured place of H is often rough, above all where it was found with X-rays, which hardly see H and put it too near the atom that it is bonded to."], "notes_on_the_results": {"notes": ["Relaxed LiAl(PO₄)(OH): space group P-1, 18 atoms in the primitive cell, 8.84 Å³ per atom, 3.05 g/cm³", "Neighbours: Li has 6 O (5 at 1.97 to 2.08 and 1 at 2.80 Å) and 1 Li at 2.74 Å [3 more O at 3.22 to 3.31 Å]. Al1 and Al2 have 6 O at 1.85 to 1.92 Å [AlO₆ octahedron, angles 86 to 94°]. H has 1 O at 0.98 Å, and faces 1 O at 1.90 Å (O–H···O 160°). P has 4 O (2 at 1.53, 1 at 1.54 and 1 at 1.55 Å). O1 has 1 P at 1.55 Å, 1 Al at 1.92 Å and 2 Li at 2.00 and 2.08 Å. O2 has 1 H at 0.98 Å, 2 Al at 1.90 Å and 1 Li at 1.97 Å. O3 has 1 P at 1.53 Å, 1 Al at 1.91 Å (P–O–Al 139°) and 1 Li at 2.80 Å. O4 and O5 have 1 P at 1.53 to 1.54 Å, 1 Al at 1.85 to 1.89 Å and 1 Li at 2.06 to 2.08 Å. The shortest Li–P distance is 2.61 Å, Li–Al 2.91 Å and Al–Al 3.50 Å.", "DFT ends in this structure both from the starting structure and from a learned potential's guess.", "Formation energy: −2.600 eV per atom, from bcc Li (space group Im-3m), fcc Al (space group Fm-3m), H₂ molecules, black P (space group Cmce; measured enthalpies usually start from red P or else from white P, which lies higher) and O₂ molecules.", "Magnetism: no moments survive from a start with parallel spins.", "Band gap (r²SCAN+rVV10): 6.74 eV, indirect, from a point near k = (0.33, 0.08, −0.23) to Γ. The least direct gap is 6.78 eV, at Γ. Here k is in the reciprocal axes of the conventional cell."]}, "run_times": {"this_calculation": ["r²SCAN+rVV10 single point, 3 runs (18 atoms): from 5 s (72 k-points, spin-polarised) to 9 s (270 k-points) on 16 vCPUs (AMD EPYC), summing to 20 s.", "r²SCAN+rVV10 relaxation, 2 runs (18 atoms, 7 steps): 9 s (45 k-points) and 10 s (72 k-points) on 16 vCPUs (Intel Xeon).", "r²SCAN+rVV10 single point with band energies, 3 runs (18 atoms, 72 k-points): from 6 s (bands at 30 k-points) to 15 s (bands at 215 k-points) on 16 vCPUs (Intel Xeon), summing to 27 s.", "Together these used 18 vCPU-minutes."]}}